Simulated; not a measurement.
{"series": "The Li–Pb system: Hall coefficients", "what_changes": "the structure, and the share of Pb where the formulas differ", "about": "These values are gathered from the members' own records, and the series may have further members that aren't given here. A pair of members is compared in the methods that have both. The methods disagree on it if two put it in opposite orders, each by more than any stated margin, and it's otherwise too close to tell if one is within that margin. Signs are counted likewise. A percentage is null where the mean size is within the margin. Agreement between methods doesn't show that they're right.", "quantities": [{"quantity": "the mean weak-field Hall coefficient at 295 K, for equal mean free paths, in 1e-10 m³/C", "methods_and_checks": ["Plane-wave PAW DFT, on perfect crystals at zero pressure, some of which may really be disordered, or stable only at another pressure or temperature. The main method is r²SCAN. Every method takes the main one's 0 K lattice. The transport is semiclassical, and the scattering isn't calculated: all states are assumed to have equal paths. The mean is a third of the Hall tensor's trace, and is negative for electrons. Our Hall coefficients missed their lab check, which was fixed beforehand for equal paths. In 15 nonmagnetic compounds at room temperature, two of them silicides and none an aluminide, the main method's differed from the measured ones by a median 59%, with one sign wrong, and 5 of 14 elements' signs were wrong too. For equal times the compounds' differed by 57%, with no sign wrong. With the phonons' own scattering they differed by 39%, with no sign wrong, in the 14 that gave a value. Most of the measurements are of films or were read off figures, and three doubtful ones were left out. Other studies of three of our worst misses, which we looked for only afterwards, differ from those used by up to tenfold and lie nearer to ours, so these figures may overstate our errors up to twofold."], "members": [{"member": "Li7Pb2 (P-3m1)", "note": "In HSE06 the program warned of a possible lower state, with a gap or unpaired spins, though true metals can get that warning too. None was searched for. In r²SCAN its ρλ differs 2-fold between directions, so a polycrystal's Hall coefficient can lie far from this mean.", "r²SCAN": 9.23, "PBEsol": 9.1, "LAK": 8.4, "HSE06": 9.35, "r²SCAN with spin–orbit coupling": 9.05}, {"member": "Li3Pb (Fm-3m)", "r²SCAN": 2.46, "PBEsol": 2.44, "LAK": 2.44, "HSE06": 2.46, "r²SCAN with spin–orbit coupling": 3.21}, {"member": "Li8Pb3 (R-3m)", "note": "In r²SCAN its bands' parts of the mean Hall coefficient for equal paths nearly cancel, so unequal scattering could change even its sign. In r²SCAN its ρλ differs 2.4-fold between directions, so a polycrystal's Hall coefficient can lie far from this mean.", "r²SCAN": 1.26, "PBEsol": 2.12, "LAK": 1.95, "HSE06": 0.847, "r²SCAN with spin–orbit coupling": 1.06}, {"member": "LiPb (Pm-3m)", "note": "Its lattice has imaginary harmonic phonons at 295 K in r²SCAN, of up to 5.8i meV. Whether the real crystal keeps this structure wasn't calculated. In r²SCAN the program warned that its phonons hadn't converged with their meshes. In r²SCAN its bands' parts of the mean Hall coefficient for equal paths nearly cancel, so unequal scattering could change even its sign.", "r²SCAN": -0.062, "PBEsol": -0.157, "LAK": -0.062, "HSE06": -0.103, "r²SCAN with spin–orbit coupling": -0.626}], "agreement": {"margin": 0.05, "all methods": {"on_each_member's_sign": {"agree": 4, "disagree": 0}, "on_each_pair's_order": {"agree": 6, "disagree": 0}}, "PBEsol against r²SCAN": {"on_each_member's_sign": {"agree": 4, "disagree": 0}, "on_each_pair's_order": {"agree": 6, "disagree": 0}, "mean_difference": 0.154, "mean_absolute_difference_as_percent_of_the_mean_size": 8.5, "mean_absolute_difference_in_changes_between_members_as_percent_of_their_mean_size": 10.5}, "LAK against r²SCAN": {"on_each_member's_sign": {"agree": 4, "disagree": 0}, "on_each_pair's_order": {"agree": 6, "disagree": 0}, "mean_difference": -0.04, "mean_absolute_difference_as_percent_of_the_mean_size": 11.8, "mean_absolute_difference_in_changes_between_members_as_percent_of_their_mean_size": 15.8}, "HSE06 against r²SCAN": {"on_each_member's_sign": {"agree": 4, "disagree": 0}, "on_each_pair's_order": {"agree": 6, "disagree": 0}, "mean_difference": -0.0835, "mean_absolute_difference_as_percent_of_the_mean_size": 4.4, "mean_absolute_difference_in_changes_between_members_as_percent_of_their_mean_size": 5.6}, "r²SCAN with spin–orbit coupling against r²SCAN": {"on_each_member's_sign": {"agree": 4, "disagree": 0}, "on_each_pair's_order": {"agree": 6, "disagree": 0}, "mean_difference": -0.0485, "mean_absolute_difference_as_percent_of_the_mean_size": 13.0, "mean_absolute_difference_in_changes_between_members_as_percent_of_their_mean_size": 13.6}}}, {"quantity": "the mean weak-field Hall coefficient at 295 K, for equal relaxation times, in 1e-10 m³/C", "methods_and_checks": ["Plane-wave PAW DFT, on perfect crystals at zero pressure, some of which may really be disordered, or stable only at another pressure or temperature. The main method is r²SCAN. Every method takes the main one's 0 K lattice. The transport is semiclassical, and the scattering isn't calculated: all states are assumed to have equal times. The mean is a third of the Hall tensor's trace, and is negative for electrons. Our Hall coefficients missed their lab check, which was fixed beforehand for equal paths. In 15 nonmagnetic compounds at room temperature, two of them silicides and none an aluminide, the main method's differed from the measured ones by a median 59%, with one sign wrong, and 5 of 14 elements' signs were wrong too. For equal times the compounds' differed by 57%, with no sign wrong. With the phonons' own scattering they differed by 39%, with no sign wrong, in the 14 that gave a value. Most of the measurements are of films or were read off figures, and three doubtful ones were left out. Other studies of three of our worst misses, which we looked for only afterwards, differ from those used by up to tenfold and lie nearer to ours, so these figures may overstate our errors up to twofold."], "members": [{"member": "Li7Pb2 (P-3m1)", "note": "In HSE06 the program warned of a possible lower state, with a gap or unpaired spins, though true metals can get that warning too. None was searched for. In r²SCAN its ρλ differs 2-fold between directions, so a polycrystal's Hall coefficient can lie far from this mean.", "r²SCAN": 8.63, "PBEsol": 8.54, "LAK": 8.22, "HSE06": 8.71, "r²SCAN with spin–orbit coupling": 4.86}, {"member": "Li3Pb (Fm-3m)", "r²SCAN": 2.31, "PBEsol": 2.31, "LAK": 2.3, "HSE06": 2.3, "r²SCAN with spin–orbit coupling": 1.38}, {"member": "Li8Pb3 (R-3m)", "note": "In r²SCAN its bands' parts of the mean Hall coefficient for equal paths nearly cancel, so unequal scattering could change even its sign. In r²SCAN its ρλ differs 2.4-fold between directions, so a polycrystal's Hall coefficient can lie far from this mean.", "r²SCAN": 0.334, "PBEsol": 0.406, "LAK": 0.237, "HSE06": 0.492, "r²SCAN with spin–orbit coupling": 0.903}, {"member": "LiPb (Pm-3m)", "note": "Its lattice has imaginary harmonic phonons at 295 K in r²SCAN, of up to 5.8i meV. Whether the real crystal keeps this structure wasn't calculated. In r²SCAN the program warned that its phonons hadn't converged with their meshes. In r²SCAN its bands' parts of the mean Hall coefficient for equal paths nearly cancel, so unequal scattering could change even its sign.", "r²SCAN": -0.092, "PBEsol": -0.236, "LAK": -0.09, "HSE06": -0.153, "r²SCAN with spin–orbit coupling": -0.57}], "agreement": {"margin": 0.05, "all methods": {"on_each_member's_sign": {"agree": 4, "disagree": 0}, "on_each_pair's_order": {"agree": 6, "disagree": 0}}, "PBEsol against r²SCAN": {"on_each_member's_sign": {"agree": 4, "disagree": 0}, "on_each_pair's_order": {"agree": 6, "disagree": 0}, "mean_difference": -0.0405, "mean_absolute_difference_as_percent_of_the_mean_size": 2.7, "mean_absolute_difference_in_changes_between_members_as_percent_of_their_mean_size": 2.6}, "LAK against r²SCAN": {"on_each_member's_sign": {"agree": 4, "disagree": 0}, "on_each_pair's_order": {"agree": 6, "disagree": 0}, "mean_difference": -0.129, "mean_absolute_difference_as_percent_of_the_mean_size": 4.6, "mean_absolute_difference_in_changes_between_members_as_percent_of_their_mean_size": 4.7}, "HSE06 against r²SCAN": {"on_each_member's_sign": {"agree": 4, "disagree": 0}, "on_each_pair's_order": {"agree": 6, "disagree": 0}, "mean_difference": 0.0417, "mean_absolute_difference_as_percent_of_the_mean_size": 2.7, "mean_absolute_difference_in_changes_between_members_as_percent_of_their_mean_size": 2.7}, "r²SCAN with spin–orbit coupling against r²SCAN": {"on_each_member's_sign": {"agree": 4, "disagree": 0}, "on_each_pair's_order": {"agree": 6, "disagree": 0}, "mean_difference": -1.15, "mean_absolute_difference_as_percent_of_the_mean_size": 50.6, "mean_absolute_difference_in_changes_between_members_as_percent_of_their_mean_size": 47.9}}}, {"quantity": "the transverse magnetoresistance at 295 K, in 10 T and for a path of 10 nm, in %", "methods_and_checks": ["Plane-wave PAW DFT, on perfect crystals at zero pressure, some of which may really be disordered, or stable only at another pressure or temperature. The main method is r²SCAN. Every method takes the main one's 0 K lattice. The transport is semiclassical, and the scattering isn't calculated: all states are assumed to have equal paths. It's a mean over three axes at right angles, and has no lab check."], "members": [{"member": "Li7Pb2 (P-3m1)", "note": "In HSE06 the program warned of a possible lower state, with a gap or unpaired spins, though true metals can get that warning too. None was searched for.", "r²SCAN": 1.7, "PBEsol": 1.7, "LAK": 1.6, "HSE06": 1.8, "r²SCAN with spin–orbit coupling": 0.7}, {"member": "Li3Pb (Fm-3m)", "r²SCAN": 0.62, "PBEsol": 0.62, "LAK": 0.63, "HSE06": 0.62, "r²SCAN with spin–orbit coupling": 0.41}, {"member": "Li8Pb3 (R-3m)", "r²SCAN": 1.7, "PBEsol": 2.1, "LAK": 2.1, "HSE06": 1.5, "r²SCAN with spin–orbit coupling": 0.99}, {"member": "LiPb (Pm-3m)", "note": "Its lattice has imaginary harmonic phonons at 295 K in r²SCAN, of up to 5.8i meV. Whether the real crystal keeps this structure wasn't calculated. In r²SCAN the program warned that its phonons hadn't converged with their meshes.", "r²SCAN": 1.9, "PBEsol": 1.9, "LAK": 1.9, "HSE06": 1.9, "r²SCAN with spin–orbit coupling": 1.1}], "agreement": {"margin": 0.01, "all methods": {"on_each_member's_sign": {"agree": 4, "disagree": 0}, "on_each_pair's_order": {"agree": 4, "disagree": 2}}, "PBEsol against r²SCAN": {"on_each_member's_sign": {"agree": 4, "disagree": 0}, "on_each_pair's_order": {"agree": 4, "disagree": 1, "too_close_to_tell": 1}, "mean_difference": 0.1, "mean_absolute_difference_as_percent_of_the_mean_size": 6.8, "mean_absolute_difference_in_changes_between_members_as_percent_of_their_mean_size": 31.3}, "LAK against r²SCAN": {"on_each_member's_sign": {"agree": 4, "disagree": 0}, "on_each_pair's_order": {"agree": 4, "disagree": 1, "too_close_to_tell": 1}, "mean_difference": 0.0775, "mean_absolute_difference_as_percent_of_the_mean_size": 8.6, "mean_absolute_difference_in_changes_between_members_as_percent_of_their_mean_size": 39.3}, "HSE06 against r²SCAN": {"on_each_member's_sign": {"agree": 4, "disagree": 0}, "on_each_pair's_order": {"agree": 5, "disagree": 0, "too_close_to_tell": 1}, "mean_difference": -0.025, "mean_absolute_difference_as_percent_of_the_mean_size": 5.1, "mean_absolute_difference_in_changes_between_members_as_percent_of_their_mean_size": 23.4}, "r²SCAN with spin–orbit coupling against r²SCAN": {"on_each_member's_sign": {"agree": 4, "disagree": 0}, "on_each_pair's_order": {"agree": 5, "disagree": 0, "too_close_to_tell": 1}, "mean_difference": -0.68, "mean_absolute_difference_as_percent_of_the_mean_size": 45.9, "mean_absolute_difference_in_changes_between_members_as_percent_of_their_mean_size": 64.1}}}, {"quantity": "the mean weak-field Hall coefficient at 295 K, for the phonons' own scattering, in 1e-10 m³/C", "methods_and_checks": ["Plane-wave PAW DFT, on perfect crystals at zero pressure, some of which may really be disordered, or stable only at another pressure or temperature. The main method is r²SCAN. The linearised Boltzmann equation was solved at 295 K, at each functional's own 0 K lattice and without spin–orbit coupling, with harmonic phonons and their couplings from density-functional perturbation theory. It leaves out thermal expansion, anharmonicity, defects and all other scattering. The mean is a third of the Hall tensor's trace, and is negative for electrons. Our Hall coefficients missed their lab check, which was fixed beforehand for equal paths. In 15 nonmagnetic compounds at room temperature, two of them silicides and none an aluminide, the main method's differed from the measured ones by a median 59%, with one sign wrong, and 5 of 14 elements' signs were wrong too. For equal times the compounds' differed by 57%, with no sign wrong. With the phonons' own scattering they differed by 39%, with no sign wrong, in the 14 that gave a value. Most of the measurements are of films or were read off figures, and three doubtful ones were left out. Other studies of three of our worst misses, which we looked for only afterwards, differ from those used by up to tenfold and lie nearer to ours, so these figures may overstate our errors up to twofold."], "members": [{"member": "Li3Pb (Fm-3m)", "r²SCAN": 3.42, "PBEsol": 3.3, "RPBE": 3.56}, {"member": "LiPb (Pm-3m)", "note": "Its lattice has imaginary harmonic phonons at 295 K in r²SCAN, of up to 5.8i meV. Whether the real crystal keeps this structure wasn't calculated. In r²SCAN the program warned that its phonons hadn't converged with their meshes. In PBEsol and RPBE the program puts the Hall tensor's numerical error at over 5%. In PBEsol and RPBE the program warned that its phonons hadn't converged with their meshes. There's no value in r²SCAN.", "PBEsol": 0.011, "RPBE": -0.096}], "agreement": {"margin": 0.05, "all methods": {"on_each_member's_sign": {"agree": 1, "disagree": 0, "too_close_to_tell": 1}, "on_each_pair's_order": {"agree": 1, "disagree": 0}}, "RPBE against PBEsol": {"on_each_member's_sign": {"agree": 1, "disagree": 0, "too_close_to_tell": 1}, "on_each_pair's_order": {"agree": 1, "disagree": 0}, "mean_difference": 0.0765, "mean_absolute_difference_as_percent_of_the_mean_size": 11.1, "mean_absolute_difference_in_changes_between_members_as_percent_of_their_mean_size": 11.2}}}]}